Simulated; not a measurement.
{"formula": "SrCoZr2N4", "space_group": "Cmcm", "property": "Bader charges", "method": {"name": "r²SCAN, with Bader's analysis of the density", "program": "our DFT code", "known_error": "In our tests on over 100 crystals, our DFT code's and VASP's mean charges of an element differed by 0.01 e in the median, and by about 0.3 e at most, in perchlorates, where our DFT code's match a calculation with all the electrons."}, "notes": ["Sites are numbered by element in the order of the structure's list, and are given only where an element's atoms differ by 0.05 e or more.", "A Bader charge is not an oxidation state: in a salt it's usually smaller, and in an alloy it also counts how the atoms share the space.", "Our own script averages the atoms' charges, and gives any maximum of the density on a bond between two like atoms of a non-metal or metalloid to those atoms.", "The remaining notes are on the crystal's structure and ground state.", "r²SCAN can choose the wrong magnetic order, or give one to a crystal that really has none."], "caution": "The crystal's structure or ground state is in some doubt; see the notes after the results.", "structure": {"cell": {"a": 3.299, "b": 11.179, "c": 11.262}, "sites": [["Sr", "4c", 0, 0.1014, 0.25], ["Co", "4c", 0, 0.8356, 0.25], ["Zr", "8f", 0, 0.3657, 0.0507], ["N", "4a", 0, 0, 0], ["N", "4c", 0, 0.4257, 0.25], ["N", "8f", 0, 0.2594, 0.607]], "relaxed_in": "r²SCAN", "starting_structure": "a calculated one from the Alexandria database"}, "values": {"mean_charges_e": {"Sr": 1.48, "Co": 0.88, "Zr": 2.29, "N": -1.73}, "charges_of_unlike_sites_e": {"N1": -1.84, "N2": -1.64, "N3": -1.72}, "mean_basin_volumes_Å3": {"Sr": 16.0, "Co": 9.5, "Zr": 11.0, "N": 14.1}}, "ground_state": {"method": "r²SCAN", "program": "our DFT code", "energy_above_hull_meV_per_atom": 0, "magnetic_order": "antiferromagnetic"}, "notes_on_the_results": {"notes": ["The remaining notes are on the crystal's structure and ground state.", "In its magnetic order, a distortion strains the crystal by up to 0.3% and shifts atoms by up to 0.03 Å, which is averaged out in the structure that is given.", "Without a U, the gap in r²SCAN of a compound with moments on an open d shell can be several times too narrow."]}, "run_times": {"this_property": ["Our DFT code, r²SCAN single point with Bader charges (32 atoms, 100 k-points, spin-polarised): 49 s on 16 vCPUs (AMD EPYC)."]}}